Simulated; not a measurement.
{"formula": "Zr3RuGa3", "space_group": "C2/m", "property": "Mössbauer parameters", "of": {"nucleus": "99Ru"}, "method": {"name": "r²SCAN", "program": "dft", "known_error": "In our tests its isomer shifts missed 11 measured ones by 0.06 mm/s on average, of a range of 1.9."}, "notes": ["The parameters are for atoms at rest. Velocities are for the γ ray of 89.4 keV. The coupling is eQVzz, for the excited level's tabulated quadrupole moment Q of +231 mb (Stone, IAEA, INDC(NDS)-0833, 2021).", "The isomer shift is against Ru metal, from the density at the nucleus by a straight line that is fitted to the measured shifts of 11 sites. Four of those are complex ions, which we calculated in salts of our own choice. We haven't compared this nucleus's calculated couplings with measured ones."], "values": {"sites": {"Ru": {"isomer_shift_mm_per_s": -0.21, "quadrupole_coupling_mm_per_s": -0.3, "Vzz_1e21_V_per_m2": -3.82, "asymmetry": 0.57, "Vzz_axis": "at 56° to its shortest bond (to Ga)"}}}, "structure": {"cell": {"a": 10.301, "b": 3.97, "c": 13.406, "beta": 109.79}, "sites": [["Zr", "4i", 0.0286, 0, 0.3754], ["Zr", "4i", 0.1064, 0, 0.9224], ["Zr", "4i", 0.2416, 0, 0.2301], ["Ru", "4i", 0.2676, 0, 0.5957], ["Ga", "4i", 0.3736, 0, 0.4516], ["Ga", "4i", 0.3831, 0, 0.9263], ["Ga", "4i", 0.472, 0, 0.7716]], "relaxed_in": "r²SCAN", "starting_structure": "a calculated one from the Alexandria database"}, "ground_state": {"method": "r²SCAN", "program": "dft", "energy_above_hull_meV_per_atom": 73, "magnetic_order": "none"}, "notes_on_the_results": {"notes": ["By Löwdin's projections, Ru's d orbitals hold 7.42 electrons, and dxy + dx²−y² − (dxz + dyz)/2 − dz² is 0.00, with z along the axis of Vzz. These counts move charge from anions to cations, so they compare only between sites with like neighbours, and to about 0.03 electron. A positive imbalance makes Vzz more positive, but uneven p orbitals, which aren't counted, often outweigh it."]}, "run_times": {"this_property": ["r²SCAN single point with electric field gradients, 2 runs (14 atoms): 21 s (405 k-points) and 22 s (800 k-points) on 16 vCPUs.", "r²SCAN single point (14 atoms, 405 k-points): 17 s on 16 vCPUs (AMD EPYC).", "Together these used 16 vCPU-minutes."]}}